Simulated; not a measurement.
{"material": "amorphous Ge₀.₇Si₀.₃O₁.₇₁N₀.₁₉ on 4H-SiC", "family": "amorphous insulators on GaN and silicon carbide", "design": {"channel": "4H-SiC", "host": "Ge", "guest": "Si", "share": 0.3, "nitrogen": 0.1}, "what": "one periodic stack of amorphous Ge₀.₇Si₀.₃O₁.₇₁N₀.₁₉ and 4H-SiC(0001), with two interfaces", "formula": "C120Ge26H24N8O74Si131", "method": "Quenched from the melt with the learned potential PET-MAD, and partly relaxed in r²SCAN with the channel's inner planes held. The barriers use this stack's line-up, HSE06 edges for the channel, and dielectric-dependent PBE0 edges for the vibrating glass. The channel is two mirrored halves, whose backs are capped with hydrogen and face each other across a gap.", "check_against_measurements": {"summary": "Barriers for holes were compared with 18 photoemission values from three groups, mostly of simple oxides on GaN. A change of insulator within one group's values was 0.63 eV off, against 1.03 eV for predicting no change, but among the metal oxides alone it was hardly better than predicting no change. Barriers for electrons failed the same check (1.6 eV off, no better than no change), and oxynitrides, the interface's own dipole and the other properties are unchecked.", "properties": {"barrier for holes": {"bar": "missed, with an error in a change of 0.63 eV, where 0.5 was allowed and predicting no change gives 1.03", "least_change_taken_as_resolved": "0.65 eV"}}, "failed": {"barrier for electrons": "an error in a change of 1.63 eV, against a bar of 0.50 and 1.60 for predicting no change"}}, "known_limit": "Against 12 measured cases on GaN and SiC, ten of this method's conduction edges were within about 0.8 eV, as often high as low. MgO's was about 3 eV too low, and that of an oxide of Al and Ti 1.5 eV too high. So a change in the barrier for electrons between insulators was no better than predicting none.", "caveats": ["By our own rule, a cell is partly crystallised if its cations' strongest Bragg peak is over half a perfect crystal's. Glassy ones have 0.15 to 0.4 of it, and some lie between.", "The hybrid's gaps of these glasses can miss those of real films by about 2 eV either way. Silica's is 9.9 eV against a measured 8.9 (Afanas'ev and Stesmans, 2000), and MgO's barriers on GaN are 2.3 eV for holes and 0.1 for electrons, against a measured 1.2 and 2.8 (Supardan and colleagues, 2019)."], "quench_ps": 13.8, "partly_crystallised": false, "strongest_bragg_peak_of_the_cations": 0.209, "barriers_ev": {"electrons": 0.691, "holes": 2.47}, "r2scan_gap_at_one_k_point_ev": 2.939, "largest_force_left_ev_angstrom": 0.113, "structure_from_learned_potential": {"lattice_angstrom": [[9.228, 5.328, 0.0], [-9.228, 5.328, 0.0], [0.0, 0.0, 47.645]], "sites_fractional": [["Si", 0.0005, 0.5058, 0.5755], ["Si", 0.1681, 0.8384, 0.5738], ["Si", 0.0035, 0.0075, 0.5746], ["Si", 0.1693, 0.339, 0.5736], ["Si", 0.3303, 0.6716, 0.5745], ["Si", 0.3336, 0.1715, 0.5763], ["Si", 0.496, 0.5027, 0.574], ["Si", 0.6674, 0.8346, 0.5758], ["Si", 0.5031, 0.0027, 0.5757], ["Si", 0.6592, 0.3321, 0.5771], ["Si", 0.8304, 0.672, 0.5769], ["Si", 0.8385, 0.1742, 0.5755], ["C", 0.1655, 0.6704, 0.5608], ["C", 0.3371, 0.0055, 0.5624], ["C", 0.1695, 0.1718, 0.5613], ["C", 0.3331, 0.5064, 0.5608], ["C", 0.5011, 0.8359, 0.5626], ["C", 0.4986, 0.3364, 0.5621], ["C", 0.6654, 0.6686, 0.562], ["C", 0.833, 0.0033, 0.5625], ["C", 0.6684, 0.1703, 0.5629], ["C", 0.8297, 0.5019, 0.5643], ["C", 0.9986, 0.8361, 0.5623], ["C", 0.0021, 0.3395, 0.5618], ["Si", 0.1664, 0.6668, 0.5219], ["Si", 0.3343, 0.0013, 0.5226], ["Si", 0.1675, 0.1675, 0.5222], ["Si", 0.3333, 0.5011, 0.5218], ["Si", 0.5003, 0.8338, 0.5226], ["Si", 0.4997, 0.3336, 0.5226], ["Si", 0.6667, 0.667, 0.5224], ["Si", 0.833, 0.0005, 0.5227], ["Si", 0.6668, 0.1674, 0.5229], ["Si", 0.8322, 0.5003, 0.5234], ["Si", 0.9993, 0.8333, 0.5226], ["Si", 0.0002, 0.3344, 0.5223], ["C", 0.1667, 0.5, 0.5092], ["C", 0.3333, 0.8333, 0.5092], ["C", 0.1667, 1.0, 0.5092], ["C", 0.3333, 0.3333, 0.5092], ["C", 0.5, 0.6667, 0.5092], ["C", 0.5, 0.1667, 0.5092], ["C", 0.6667, 0.5, 0.5092], ["C", 0.8333, 0.8333, 0.5092], ["C", 0.6667, 1.0, 0.5092], ["C", 0.8333, 0.3333, 0.5092], ["C", 0.0, 0.6667, 0.5092], ["C", 0.0, 0.1667, 0.5092], ["Si", 0.1667, 0.5, 0.4695], ["Si", 0.3333, 0.8333, 0.4695], ["Si", 0.1667, 1.0, 0.4695], ["Si", 0.3333, 0.3333, 0.4695], ["Si", 0.5, 0.6667, 0.4695], ["Si", 0.5, 0.1667, 0.4695], ["Si", 0.6667, 0.5, 0.4695], ["Si", 0.8333, 0.8333, 0.4695], ["Si", 0.6667, 1.0, 0.4695], ["Si", 0.8333, 0.3333, 0.4695], ["Si", 0.0, 0.6667, 0.4695], ["Si", 0.0, 0.1667, 0.4695], ["C", 0.1667, 0.6667, 0.4562], ["C", 0.3333, 0.0, 0.4562], ["C", 0.1667, 0.1667, 0.4562], ["C", 0.3333, 0.5, 0.4562], ["C", 0.5, 0.8333, 0.4562], ["C", 0.5, 0.3333, 0.4562], ["C", 0.6667, 0.6667, 0.4562], ["C", 0.8333, 0.0, 0.4562], ["C", 0.6667, 0.1667, 0.4562], ["C", 0.8333, 0.5, 0.4562], ["C", 0.0, 0.8333, 0.4562], ["C", 0.0, 0.3333, 0.4562], ["Si", 0.1667, 0.6667, 0.4166], ["Si", 0.3333, 0.0, 0.4166], ["Si", 0.1667, 0.1667, 0.4166], ["Si", 0.3333, 0.5, 0.4166], ["Si", 0.5, 0.8333, 0.4166], ["Si", 0.5, 0.3333, 0.4166], ["Si", 0.6667, 0.6667, 0.4166], ["Si", 0.8333, 0.0, 0.4166], ["Si", 0.6667, 0.1667, 0.4166], ["Si", 0.8333, 0.5, 0.4166], ["Si", 0.0, 0.8333, 0.4166], ["Si", 0.0, 0.3333, 0.4166], ["C", 1.0, 0.5, 0.4035], ["C", 0.1667, 0.8333, 0.4035], ["C", 0.0, 0.0, 0.4035], ["C", 0.1667, 0.3333, 0.4035], ["C", 0.3333, 0.6667, 0.4035], ["C", 0.3333, 0.1667, 0.4035], ["C", 0.5, 0.5, 0.4035], ["C", 0.6667, 0.8333, 0.4035], ["C", 0.5, 1.0, 0.4035], ["C", 0.6667, 0.3333, 0.4035], ["C", 0.8333, 0.6667, 0.4035], ["C", 0.8333, 0.1667, 0.4035], ["Si", 1.0, 0.5, 0.3638], ["Si", 0.1667, 0.8333, 0.3638], ["Si", 0.0, 0.0, 0.3638], ["Si", 0.1667, 0.3333, 0.3638], ["Si", 0.3333, 0.6667, 0.3638], ["Si", 0.3333, 0.1667, 0.3638], ["Si", 0.5, 0.5, 0.3638], ["Si", 0.6667, 0.8333, 0.3638], ["Si", 0.5, 1.0, 0.3638], ["Si", 0.6667, 0.3333, 0.3638], ["Si", 0.8333, 0.6667, 0.3638], ["Si", 0.8333, 0.1667, 0.3638], ["C", 0.1667, 0.6667, 0.3506], ["C", 0.3333, 0.0, 0.3506], ["C", 0.1667, 0.1667, 0.3506], ["C", 0.3333, 0.5, 0.3506], ["C", 0.5, 0.8333, 0.3506], ["C", 0.5, 0.3333, 0.3506], ["C", 0.6667, 0.6667, 0.3506], ["C", 0.8333, 0.0, 0.3506], ["C", 0.6667, 0.1667, 0.3506], ["C", 0.8333, 0.5, 0.3506], ["C", 0.0, 0.8333, 0.3506], ["C", 0.0, 0.3333, 0.3506], ["H", 0.1667, 0.6667, 0.3281], ["H", 0.3333, 0.0, 0.3281], ["H", 0.1667, 0.1667, 0.3281], ["H", 0.3333, 0.5, 0.3281], ["H", 0.5, 0.8333, 0.3281], ["H", 0.5, 0.3333, 0.3281], ["H", 0.6667, 0.6667, 0.3281], ["H", 0.8333, 0.0, 0.3281], ["H", 0.6667, 0.1667, 0.3281], ["H", 0.8333, 0.5, 0.3281], ["H", 0.0, 0.8333, 0.3281], ["H", 0.0, 0.3333, 0.3281], ["Si", 0.9981, 0.5, 0.0036], ["Si", 0.1615, 0.8286, 0.9997], ["Si", 0.9911, 0.9893, 0.999], ["Si", 0.1662, 0.3383, 0.9985], ["Si", 0.3331, 0.6735, 0.0029], ["Si", 0.3348, 0.1621, 0.9976], ["Si", 0.499, 0.5067, 0.9995], ["Si", 0.6667, 0.8344, 0.0009], ["Si", 0.5029, 0.0045, 0.0005], ["Si", 0.6701, 0.3389, 0.0002], ["Si", 0.8345, 0.6657, 0.9987], ["Si", 0.8394, 0.167, 0.9988], ["C", 0.1658, 0.6677, 0.015], ["C", 0.3318, 0.9979, 0.0128], ["C", 0.165, 0.1654, 0.0092], ["C", 0.3314, 0.5018, 0.0133], ["C", 0.5019, 0.8379, 0.0141], ["C", 0.4974, 0.3349, 0.0114], ["C", 0.6679, 0.6675, 0.013], ["C", 0.8323, 0.9998, 0.0133], ["C", 0.6716, 0.1705, 0.0122], ["C", 0.8328, 0.5014, 0.0146], ["C", 0.9985, 0.8309, 0.0135], ["C", 0.0008, 0.3325, 0.0138], ["Si", 0.1667, 0.6674, 0.0538], ["Si", 0.3327, 0.9996, 0.0525], ["Si", 0.1665, 0.1664, 0.0515], ["Si", 0.3326, 0.4996, 0.053], ["Si", 0.5005, 0.8345, 0.0534], ["Si", 0.4992, 0.3336, 0.0521], ["Si", 0.6673, 0.6667, 0.0526], ["Si", 0.8331, 0.9999, 0.0528], ["Si", 0.6681, 0.1676, 0.0524], ["Si", 0.8328, 0.5004, 0.0534], ["Si", 0.9994, 0.8327, 0.0527], ["Si", 0.0, 0.3325, 0.0531], ["C", 0.1667, 0.5, 0.0659], ["C", 0.3333, 0.8333, 0.0659], ["C", 0.1667, 1.0, 0.0659], ["C", 0.3333, 0.3333, 0.0659], ["C", 0.5, 0.6667, 0.0659], ["C", 0.5, 0.1667, 0.0659], ["C", 0.6667, 0.5, 0.0659], ["C", 0.8333, 0.8333, 0.0659], ["C", 0.6667, 1.0, 0.0659], ["C", 0.8333, 0.3333, 0.0659], ["C", 0.0, 0.6667, 0.0659], ["C", 0.0, 0.1667, 0.0659], ["Si", 0.1667, 0.5, 0.1057], ["Si", 0.3333, 0.8333, 0.1057], ["Si", 0.1667, 1.0, 0.1057], ["Si", 0.3333, 0.3333, 0.1057], ["Si", 0.5, 0.6667, 0.1057], ["Si", 0.5, 0.1667, 0.1057], ["Si", 0.6667, 0.5, 0.1057], ["Si", 0.8333, 0.8333, 0.1057], ["Si", 0.6667, 1.0, 0.1057], ["Si", 0.8333, 0.3333, 0.1057], ["Si", 0.0, 0.6667, 0.1057], ["Si", 0.0, 0.1667, 0.1057], ["C", 0.1667, 0.6667, 0.1189], ["C", 0.3333, 0.0, 0.1189], ["C", 0.1667, 0.1667, 0.1189], ["C", 0.3333, 0.5, 0.1189], ["C", 0.5, 0.8333, 0.1189], ["C", 0.5, 0.3333, 0.1189], ["C", 0.6667, 0.6667, 0.1189], ["C", 0.8333, 0.0, 0.1189], ["C", 0.6667, 0.1667, 0.1189], ["C", 0.8333, 0.5, 0.1189], ["C", 0.0, 0.8333, 0.1189], ["C", 0.0, 0.3333, 0.1189], ["Si", 0.1667, 0.6667, 0.1585], ["Si", 0.3333, 0.0, 0.1585], ["Si", 0.1667, 0.1667, 0.1585], ["Si", 0.3333, 0.5, 0.1585], ["Si", 0.5, 0.8333, 0.1585], ["Si", 0.5, 0.3333, 0.1585], ["Si", 0.6667, 0.6667, 0.1585], ["Si", 0.8333, 0.0, 0.1585], ["Si", 0.6667, 0.1667, 0.1585], ["Si", 0.8333, 0.5, 0.1585], ["Si", 0.0, 0.8333, 0.1585], ["Si", 0.0, 0.3333, 0.1585], ["C", 1.0, 0.5, 0.1716], ["C", 0.1667, 0.8333, 0.1716], ["C", 0.0, 0.0, 0.1716], ["C", 0.1667, 0.3333, 0.1716], ["C", 0.3333, 0.6667, 0.1716], ["C", 0.3333, 0.1667, 0.1716], ["C", 0.5, 0.5, 0.1716], ["C", 0.6667, 0.8333, 0.1716], ["C", 0.5, 1.0, 0.1716], ["C", 0.6667, 0.3333, 0.1716], ["C", 0.8333, 0.6667, 0.1716], ["C", 0.8333, 0.1667, 0.1716], ["Si", 1.0, 0.5, 0.2114], ["Si", 0.1667, 0.8333, 0.2114], ["Si", 0.0, 0.0, 0.2114], ["Si", 0.1667, 0.3333, 0.2114], ["Si", 0.3333, 0.6667, 0.2114], ["Si", 0.3333, 0.1667, 0.2114], ["Si", 0.5, 0.5, 0.2114], ["Si", 0.6667, 0.8333, 0.2114], ["Si", 0.5, 1.0, 0.2114], ["Si", 0.6667, 0.3333, 0.2114], ["Si", 0.8333, 0.6667, 0.2114], ["Si", 0.8333, 0.1667, 0.2114], ["C", 0.1667, 0.6667, 0.2246], ["C", 0.3333, 0.0, 0.2246], ["C", 0.1667, 0.1667, 0.2246], ["C", 0.3333, 0.5, 0.2246], ["C", 0.5, 0.8333, 0.2246], ["C", 0.5, 0.3333, 0.2246], ["C", 0.6667, 0.6667, 0.2246], ["C", 0.8333, 0.0, 0.2246], ["C", 0.6667, 0.1667, 0.2246], ["C", 0.8333, 0.5, 0.2246], ["C", 0.0, 0.8333, 0.2246], ["C", 0.0, 0.3333, 0.2246], ["H", 0.1667, 0.6667, 0.2471], ["H", 0.3333, 0.0, 0.2471], ["H", 0.1667, 0.1667, 0.2471], ["H", 0.3333, 0.5, 0.2471], ["H", 0.5, 0.8333, 0.2471], ["H", 0.5, 0.3333, 0.2471], ["H", 0.6667, 0.6667, 0.2471], ["H", 0.8333, 0.0, 0.2471], ["H", 0.6667, 0.1667, 0.2471], ["H", 0.8333, 0.5, 0.2471], ["H", 0.0, 0.8333, 0.2471], ["H", 0.0, 0.3333, 0.2471], ["O", 0.8577, 0.1964, 0.6092], ["O", 0.8572, 0.0501, 0.8545], ["O", 0.635, 0.4116, 0.6597], ["Ge", 0.8702, 0.8704, 0.6909], ["O", 0.0162, 0.819, 0.9168], ["N", 0.1518, 0.6344, 0.9226], ["Si", 0.7395, 0.7537, 0.632], ["Ge", 0.1584, 0.5238, 0.9512], ["O", 0.6116, 0.6339, 0.6518], ["Ge", 0.9598, 0.6461, 0.7906], ["O", 0.0403, 0.1962, 0.65], ["N", 0.8355, 0.6497, 0.9632], ["Ge", 0.267, 0.1441, 0.7984], ["Ge", 0.0904, 0.9474, 0.7503], ["N", 0.1614, 0.3617, 0.9612], ["O", 0.6653, 0.2962, 0.754], ["O", 0.0613, 0.3966, 0.8019], ["Ge", 0.9687, 0.9397, 0.9294], ["O", 0.9039, 0.856, 0.7432], ["Ge", 0.7604, 0.473, 0.741], ["N", 0.3274, 0.1758, 0.6124], ["O", 0.7733, 0.2354, 0.7069], ["O", 0.8739, 0.5039, 0.8142], ["Ge", 0.3341, 0.7783, 0.9297], ["O", 0.2735, 0.9455, 0.6911], ["Ge", 0.0649, 0.2524, 0.784], ["O", 0.5424, 0.2079, 0.9226], ["N", 0.3388, 0.6783, 0.9661], ["O", 0.6711, 0.8257, 0.6104], ["O", 0.3687, 0.2509, 0.8899], ["O", 0.1236, 0.7155, 0.6588], ["Si", 0.5963, 0.8998, 0.7793], ["O", 0.3805, 0.0722, 0.7897], ["Ge", 0.3047, 0.3811, 0.6821], ["O", 0.1585, 0.1027, 0.7297], ["O", 0.8163, 0.6868, 0.6112], ["O", 0.5148, 0.1152, 0.8475], ["O", 0.4989, 0.0329, 0.7197], ["O", 0.003, 0.2212, 0.7491], ["O", 0.1744, 0.8321, 0.6077], ["O", 0.471, 0.7292, 0.9213], ["O", 0.3209, 0.2594, 0.6592], ["O", 0.1428, 0.7505, 0.8006], ["O", 0.676, 0.3547, 0.9664], ["Si", 0.5332, 0.331, 0.9037], ["Si", 0.4395, 0.9988, 0.6881], ["Ge", 0.6901, 0.2353, 0.8653], ["O", 0.463, 0.8833, 0.6689], ["O", 0.7502, 0.4726, 0.703], ["O", 0.1048, 0.9935, 0.7863], ["Si", 0.4386, 0.0841, 0.944], ["O", 0.6621, 0.5537, 0.7518], ["Ge", 0.0061, 0.6805, 0.9395], ["O", 0.7134, 0.7181, 0.7033], ["O", 0.3506, 0.1431, 0.9634], ["O", 0.4241, 0.8414, 0.7789], ["O", 0.8626, 0.164, 0.9647], ["O", 0.1028, 0.1226, 0.9292], ["O", 0.5996, 0.4701, 0.9244], ["O", 0.507, 0.9944, 0.6103], ["Ge", 0.6631, 0.1518, 0.7361], ["Ge", 0.3292, 0.5108, 0.624], ["O", 0.6222, 0.7749, 0.7659], ["O", 0.771, 0.1927, 0.8177], ["Si", 0.5003, 0.6858, 0.9527], ["O", 0.8516, 0.7278, 0.7944], ["O", 0.4772, 0.5026, 0.6085], ["O", 0.2974, 0.508, 0.6596], ["O", 0.0108, 0.5242, 0.61], ["Ge", 0.438, 0.2237, 0.8568], ["O", 0.8256, 0.941, 0.9104], ["Si", 0.7357, 0.4927, 0.9444], ["O", 0.9459, 0.9475, 0.9664], ["Si", 0.0549, 0.1695, 0.7212], ["O", 0.7487, 0.0489, 0.6529], ["N", 0.5413, 0.1489, 0.6632], ["O", 0.6819, 0.1012, 0.8885], ["O", 0.9182, 0.0447, 0.7032], ["N", 0.3155, 0.6639, 0.6114], ["O", 0.1849, 0.3506, 0.608], ["Ge", 0.7573, 0.7314, 0.7643], ["O", 0.8716, 0.3304, 0.6566], ["O", 0.6881, 0.0481, 0.7608], ["O", 0.9452, 0.098, 0.8029], ["O", 0.1559, 0.3162, 0.7037], ["O", 0.1321, 0.9778, 0.6517], ["Ge", 0.9151, 0.3722, 0.8233], ["O", 0.4945, 0.54, 0.9654], ["Ge", 0.5773, 0.0109, 0.6435], ["Si", 0.893, 0.1994, 0.6426], ["O", 0.0131, 0.0248, 0.608], ["O", 0.3033, 0.2032, 0.8333], ["O", 0.8646, 0.5123, 0.9237], ["O", 0.1977, 0.8666, 0.7478], ["O", 0.4659, 0.4589, 0.701], ["Ge", 0.8369, 0.0857, 0.89], ["O", 0.662, 0.923, 0.8111], ["O", 0.6306, 0.3108, 0.6109], ["O", 0.8519, 0.8694, 0.6541], ["O", 0.9346, 0.5737, 0.7558], ["N", 0.6221, 0.3605, 0.8721], ["Ge", 0.486, 0.262, 0.6369], ["O", 0.0049, 0.5069, 0.9694], ["O", 0.353, 0.9448, 0.9228], ["O", 0.2445, 0.2858, 0.7844], ["O", 0.1494, 0.8099, 0.9659], ["O", 0.8842, 0.3508, 0.8597], ["O", 0.6418, 0.8216, 0.9666], ["Ge", 0.6324, 0.5543, 0.6834], ["Si", 0.8081, 0.0619, 0.8228], ["Ge", 0.2874, 0.8846, 0.7802], ["O", 0.9595, 0.2469, 0.9087], ["Ge", 0.014, 0.2141, 0.9412], ["O", 0.5086, 0.0169, 0.966], ["Si", 0.1294, 0.8608, 0.6723], ["Ge", 0.1591, 0.68, 0.625], ["O", 0.9991, 0.8134, 0.6947], ["Ge", 0.7282, 0.3166, 0.6779], ["Ge", 0.1534, 0.1285, 0.6332]]}, "structure_after_r2scan": {"lattice_angstrom": [[9.228, 5.328, 0.0], [-9.228, 5.328, 0.0], [0.0, 0.0, 47.645]], "sites_fractional": [["Si", 0.0002, 0.5027, 0.5754], ["Si", 0.1677, 0.8339, 0.5739], ["Si", 0.0051, 0.0037, 0.5746], ["Si", 0.1683, 0.3352, 0.5734], ["Si", 0.3316, 0.6679, 0.5743], ["Si", 0.3357, 0.1687, 0.5767], ["Si", 0.4958, 0.4993, 0.5738], ["Si", 0.669, 0.8339, 0.5747], ["Si", 0.5037, 1.0, 0.5756], ["Si", 0.6615, 0.3302, 0.5772], ["Si", 0.8275, 0.6676, 0.5766], ["Si", 0.84, 0.1707, 0.5751], ["C", 0.1662, 0.6673, 0.5609], ["C", 0.3368, 0.0024, 0.5627], ["C", 0.1704, 0.1689, 0.5615], ["C", 0.333, 0.5028, 0.5606], ["C", 0.5015, 0.8339, 0.5624], ["C", 0.5001, 0.3338, 0.5623], ["C", 0.6643, 0.6661, 0.5616], ["C", 0.8355, 0.0016, 0.5622], ["C", 0.6694, 0.1678, 0.5631], ["C", 0.8299, 0.4997, 0.5642], ["C", 0.9982, 0.8321, 0.5625], ["C", 0.0018, 0.3369, 0.5616], ["Si", 0.1664, 0.6663, 0.5219], ["Si", 0.3343, 0.0009, 0.5227], ["Si", 0.1679, 0.167, 0.5223], ["Si", 0.3332, 0.5007, 0.5217], ["Si", 0.5002, 0.8333, 0.5224], ["Si", 0.4999, 0.333, 0.5226], ["Si", 0.6663, 0.6664, 0.5222], ["Si", 0.8337, 0.0002, 0.5225], ["Si", 0.6671, 0.167, 0.5229], ["Si", 0.8322, 0.4998, 0.5233], ["Si", 0.999, 0.8325, 0.5227], ["Si", 0.0003, 0.3342, 0.5222], ["C", 0.1667, 0.5, 0.5092], ["C", 0.3333, 0.8333, 0.5092], ["C", 0.1667, 1.0, 0.5092], ["C", 0.3333, 0.3333, 0.5092], ["C", 0.5, 0.6667, 0.5092], ["C", 0.5, 0.1667, 0.5092], ["C", 0.6667, 0.5, 0.5092], ["C", 0.8333, 0.8333, 0.5092], ["C", 0.6667, 1.0, 0.5092], ["C", 0.8333, 0.3333, 0.5092], ["C", 0.0, 0.6667, 0.5092], ["C", 0.0, 0.1667, 0.5092], ["Si", 0.1667, 0.5, 0.4695], ["Si", 0.3333, 0.8333, 0.4695], ["Si", 0.1667, 1.0, 0.4695], ["Si", 0.3333, 0.3333, 0.4695], ["Si", 0.5, 0.6667, 0.4695], ["Si", 0.5, 0.1667, 0.4695], ["Si", 0.6667, 0.5, 0.4695], ["Si", 0.8333, 0.8333, 0.4695], ["Si", 0.6667, 1.0, 0.4695], ["Si", 0.8333, 0.3333, 0.4695], ["Si", 0.0, 0.6667, 0.4695], ["Si", 0.0, 0.1667, 0.4695], ["C", 0.1667, 0.6667, 0.4562], ["C", 0.3333, 0.0, 0.4562], ["C", 0.1667, 0.1667, 0.4562], ["C", 0.3333, 0.5, 0.4562], ["C", 0.5, 0.8333, 0.4562], ["C", 0.5, 0.3333, 0.4562], ["C", 0.6667, 0.6667, 0.4562], ["C", 0.8333, 0.0, 0.4562], ["C", 0.6667, 0.1667, 0.4562], ["C", 0.8333, 0.5, 0.4562], ["C", 0.0, 0.8333, 0.4562], ["C", 0.0, 0.3333, 0.4562], ["Si", 0.1667, 0.6667, 0.4166], ["Si", 0.3333, 0.0, 0.4166], ["Si", 0.1667, 0.1667, 0.4166], ["Si", 0.3333, 0.5, 0.4166], ["Si", 0.5, 0.8333, 0.4166], ["Si", 0.5, 0.3333, 0.4166], ["Si", 0.6667, 0.6667, 0.4166], ["Si", 0.8333, 0.0, 0.4166], ["Si", 0.6667, 0.1667, 0.4166], ["Si", 0.8333, 0.5, 0.4166], ["Si", 0.0, 0.8333, 0.4166], ["Si", 0.0, 0.3333, 0.4166], ["C", 1.0, 0.5, 0.4035], ["C", 0.1667, 0.8333, 0.4035], ["C", 0.0, 0.0, 0.4035], ["C", 0.1667, 0.3333, 0.4035], ["C", 0.3333, 0.6667, 0.4035], ["C", 0.3333, 0.1667, 0.4035], ["C", 0.5, 0.5, 0.4035], ["C", 0.6667, 0.8333, 0.4035], ["C", 0.5, 1.0, 0.4035], ["C", 0.6667, 0.3333, 0.4035], ["C", 0.8333, 0.6667, 0.4035], ["C", 0.8333, 0.1667, 0.4035], ["Si", 1.0, 0.5, 0.3638], ["Si", 0.1667, 0.8333, 0.3638], ["Si", 0.0, 0.0, 0.3638], ["Si", 0.1667, 0.3333, 0.3638], ["Si", 0.3333, 0.6667, 0.3638], ["Si", 0.3333, 0.1667, 0.3638], ["Si", 0.5, 0.5, 0.3638], ["Si", 0.6667, 0.8333, 0.3638], ["Si", 0.5, 1.0, 0.3638], ["Si", 0.6667, 0.3333, 0.3638], ["Si", 0.8333, 0.6667, 0.3638], ["Si", 0.8333, 0.1667, 0.3638], ["C", 0.1667, 0.6667, 0.3506], ["C", 0.3333, 0.0, 0.3506], ["C", 0.1667, 0.1667, 0.3506], ["C", 0.3333, 0.5, 0.3506], ["C", 0.5, 0.8333, 0.3506], ["C", 0.5, 0.3333, 0.3506], ["C", 0.6667, 0.6667, 0.3506], ["C", 0.8333, 0.0, 0.3506], ["C", 0.6667, 0.1667, 0.3506], ["C", 0.8333, 0.5, 0.3506], ["C", 0.0, 0.8333, 0.3506], ["C", 0.0, 0.3333, 0.3506], ["H", 0.1667, 0.6667, 0.3281], ["H", 0.3333, 0.0, 0.3281], ["H", 0.1667, 0.1667, 0.3281], ["H", 0.3333, 0.5, 0.3281], ["H", 0.5, 0.8333, 0.3281], ["H", 0.5, 0.3333, 0.3281], ["H", 0.6667, 0.6667, 0.3281], ["H", 0.8333, 0.0, 0.3281], ["H", 0.6667, 0.1667, 0.3281], ["H", 0.8333, 0.5, 0.3281], ["H", 0.0, 0.8333, 0.3281], ["H", 0.0, 0.3333, 0.3281], ["Si", 0.9979, 0.4983, 0.0034], ["Si", 0.1611, 0.8266, 0.9999], ["Si", 0.9908, 0.9875, 0.9994], ["Si", 0.1649, 0.3349, 0.9984], ["Si", 0.3326, 0.6712, 0.0029], ["Si", 0.3338, 0.1594, 0.9977], ["Si", 0.4986, 0.5044, 0.9995], ["Si", 0.6658, 0.8326, 0.0009], ["Si", 0.5018, 0.0022, 0.0007], ["Si", 0.6689, 0.3371, 0.0], ["Si", 0.8334, 0.6638, 0.9984], ["Si", 0.8384, 0.1649, 0.9988], ["C", 0.1654, 0.6657, 0.0149], ["C", 0.3312, 0.996, 0.0129], ["C", 0.1646, 0.1632, 0.0093], ["C", 0.331, 0.4995, 0.0131], ["C", 0.5011, 0.8362, 0.0141], ["C", 0.4966, 0.3329, 0.0113], ["C", 0.6673, 0.6659, 0.013], ["C", 0.8315, 0.9981, 0.0134], ["C", 0.6706, 0.169, 0.012], ["C", 0.8324, 0.4997, 0.0143], ["C", 0.998, 0.829, 0.0135], ["C", 0.0001, 0.331, 0.0137], ["Si", 0.1666, 0.667, 0.0537], ["Si", 0.3324, 0.999, 0.0526], ["Si", 0.1663, 0.166, 0.0516], ["Si", 0.3324, 0.4991, 0.0528], ["Si", 0.5003, 0.8342, 0.0534], ["Si", 0.499, 0.3333, 0.052], ["Si", 0.6674, 0.6664, 0.0526], ["Si", 0.8327, 0.9994, 0.0528], ["Si", 0.6682, 0.1674, 0.0523], ["Si", 0.8329, 0.5002, 0.0532], ["Si", 0.9992, 0.832, 0.0527], ["Si", 0.9998, 0.3323, 0.053], ["C", 0.1667, 0.5, 0.0659], ["C", 0.3333, 0.8333, 0.0659], ["C", 0.1667, 1.0, 0.0659], ["C", 0.3333, 0.3333, 0.0659], ["C", 0.5, 0.6667, 0.0659], ["C", 0.5, 0.1667, 0.0659], ["C", 0.6667, 0.5, 0.0659], ["C", 0.8333, 0.8333, 0.0659], ["C", 0.6667, 1.0, 0.0659], ["C", 0.8333, 0.3333, 0.0659], ["C", 0.0, 0.6667, 0.0659], ["C", 0.0, 0.1667, 0.0659], ["Si", 0.1667, 0.5, 0.1057], ["Si", 0.3333, 0.8333, 0.1057], ["Si", 0.1667, 1.0, 0.1057], ["Si", 0.3333, 0.3333, 0.1057], ["Si", 0.5, 0.6667, 0.1057], ["Si", 0.5, 0.1667, 0.1057], ["Si", 0.6667, 0.5, 0.1057], ["Si", 0.8333, 0.8333, 0.1057], ["Si", 0.6667, 1.0, 0.1057], ["Si", 0.8333, 0.3333, 0.1057], ["Si", 0.0, 0.6667, 0.1057], ["Si", 0.0, 0.1667, 0.1057], ["C", 0.1667, 0.6667, 0.1189], ["C", 0.3333, 0.0, 0.1189], ["C", 0.1667, 0.1667, 0.1189], ["C", 0.3333, 0.5, 0.1189], ["C", 0.5, 0.8333, 0.1189], ["C", 0.5, 0.3333, 0.1189], ["C", 0.6667, 0.6667, 0.1189], ["C", 0.8333, 0.0, 0.1189], ["C", 0.6667, 0.1667, 0.1189], ["C", 0.8333, 0.5, 0.1189], ["C", 0.0, 0.8333, 0.1189], ["C", 0.0, 0.3333, 0.1189], ["Si", 0.1667, 0.6667, 0.1585], ["Si", 0.3333, 0.0, 0.1585], ["Si", 0.1667, 0.1667, 0.1585], ["Si", 0.3333, 0.5, 0.1585], ["Si", 0.5, 0.8333, 0.1585], ["Si", 0.5, 0.3333, 0.1585], ["Si", 0.6667, 0.6667, 0.1585], ["Si", 0.8333, 0.0, 0.1585], ["Si", 0.6667, 0.1667, 0.1585], ["Si", 0.8333, 0.5, 0.1585], ["Si", 0.0, 0.8333, 0.1585], ["Si", 0.0, 0.3333, 0.1585], ["C", 1.0, 0.5, 0.1716], ["C", 0.1667, 0.8333, 0.1716], ["C", 0.0, 0.0, 0.1716], ["C", 0.1667, 0.3333, 0.1716], ["C", 0.3333, 0.6667, 0.1716], ["C", 0.3333, 0.1667, 0.1716], ["C", 0.5, 0.5, 0.1716], ["C", 0.6667, 0.8333, 0.1716], ["C", 0.5, 1.0, 0.1716], ["C", 0.6667, 0.3333, 0.1716], ["C", 0.8333, 0.6667, 0.1716], ["C", 0.8333, 0.1667, 0.1716], ["Si", 1.0, 0.5, 0.2114], ["Si", 0.1667, 0.8333, 0.2114], ["Si", 0.0, 0.0, 0.2114], ["Si", 0.1667, 0.3333, 0.2114], ["Si", 0.3333, 0.6667, 0.2114], ["Si", 0.3333, 0.1667, 0.2114], ["Si", 0.5, 0.5, 0.2114], ["Si", 0.6667, 0.8333, 0.2114], ["Si", 0.5, 1.0, 0.2114], ["Si", 0.6667, 0.3333, 0.2114], ["Si", 0.8333, 0.6667, 0.2114], ["Si", 0.8333, 0.1667, 0.2114], ["C", 0.1667, 0.6667, 0.2246], ["C", 0.3333, 0.0, 0.2246], ["C", 0.1667, 0.1667, 0.2246], ["C", 0.3333, 0.5, 0.2246], ["C", 0.5, 0.8333, 0.2246], ["C", 0.5, 0.3333, 0.2246], ["C", 0.6667, 0.6667, 0.2246], ["C", 0.8333, 0.0, 0.2246], ["C", 0.6667, 0.1667, 0.2246], ["C", 0.8333, 0.5, 0.2246], ["C", 0.0, 0.8333, 0.2246], ["C", 0.0, 0.3333, 0.2246], ["H", 0.1667, 0.6667, 0.2471], ["H", 0.3333, 0.0, 0.2471], ["H", 0.1667, 0.1667, 0.2471], ["H", 0.3333, 0.5, 0.2471], ["H", 0.5, 0.8333, 0.2471], ["H", 0.5, 0.3333, 0.2471], ["H", 0.6667, 0.6667, 0.2471], ["H", 0.8333, 0.0, 0.2471], ["H", 0.6667, 0.1667, 0.2471], ["H", 0.8333, 0.5, 0.2471], ["H", 0.0, 0.8333, 0.2471], ["H", 0.0, 0.3333, 0.2471], ["O", 0.8625, 0.1864, 0.6089], ["O", 0.825, 0.0011, 0.8562], ["O", 0.6055, 0.4168, 0.6593], ["Ge", 0.8676, 0.8282, 0.6908], ["O", 0.0221, 0.8133, 0.9171], ["N", 0.1517, 0.6274, 0.9225], ["Si", 0.7279, 0.7461, 0.631], ["Ge", 0.1595, 0.5176, 0.951], ["O", 0.5806, 0.6511, 0.6501], ["Ge", 0.9575, 0.5916, 0.7907], ["O", 0.045, 0.1733, 0.6503], ["N", 0.8349, 0.6473, 0.9625], ["Ge", 0.2529, 0.0804, 0.7998], ["Ge", 0.0822, 0.895, 0.7497], ["N", 0.1591, 0.3541, 0.9608], ["O", 0.6933, 0.2441, 0.7555], ["O", 0.0519, 0.3369, 0.8045], ["Ge", 0.9693, 0.9284, 0.9306], ["O", 0.8947, 0.7989, 0.7432], ["Ge", 0.7736, 0.417, 0.7402], ["N", 0.3346, 0.1725, 0.6136], ["O", 0.7829, 0.1598, 0.7074], ["O", 0.8657, 0.4484, 0.8137], ["Ge", 0.3341, 0.7718, 0.9291], ["O", 0.2844, 0.9456, 0.6899], ["Ge", 0.0542, 0.1921, 0.7868], ["O", 0.5394, 0.2006, 0.9233], ["N", 0.3385, 0.6724, 0.9659], ["O", 0.6755, 0.8309, 0.6094], ["O", 0.3632, 0.2375, 0.8897], ["O", 0.1398, 0.7034, 0.6593], ["Si", 0.5865, 0.8309, 0.7789], ["O", 0.3709, 0.0144, 0.7908], ["Ge", 0.2696, 0.3444, 0.6818], ["O", 0.1485, 0.0571, 0.7313], ["O", 0.7998, 0.6724, 0.6108], ["O", 0.5018, 0.076, 0.8506], ["O", 0.5006, 0.0091, 0.7201], ["O", 0.9886, 0.1647, 0.7521], ["O", 0.1756, 0.8242, 0.6078], ["O", 0.4715, 0.7231, 0.9211], ["O", 0.3044, 0.2253, 0.6622], ["O", 0.1407, 0.6957, 0.8001], ["O", 0.6732, 0.3541, 0.9661], ["Si", 0.5288, 0.3193, 0.9033], ["Si", 0.449, 0.9901, 0.688], ["Ge", 0.6722, 0.1957, 0.8686], ["O", 0.4675, 0.8747, 0.6678], ["O", 0.7749, 0.4121, 0.7031], ["O", 0.0936, 0.9319, 0.7864], ["Si", 0.4344, 0.076, 0.9444], ["O", 0.6665, 0.4919, 0.7492], ["Ge", 0.0067, 0.6725, 0.9398], ["O", 0.7103, 0.6716, 0.7018], ["O", 0.3472, 0.1364, 0.9635], ["O", 0.4166, 0.7836, 0.7777], ["O", 0.8616, 0.1602, 0.9646], ["O", 0.101, 0.1123, 0.929], ["O", 0.5986, 0.4633, 0.9227], ["O", 0.5076, 0.9925, 0.6104], ["Ge", 0.6699, 0.0932, 0.7368], ["Ge", 0.3262, 0.5012, 0.624], ["O", 0.6083, 0.7003, 0.767], ["O", 0.7581, 0.1331, 0.8135], ["Si", 0.5004, 0.6821, 0.9527], ["O", 0.8436, 0.6667, 0.7938], ["O", 0.4745, 0.4941, 0.6083], ["O", 0.2709, 0.4748, 0.6588], ["O", 0.0102, 0.5193, 0.6099], ["Ge", 0.4258, 0.1882, 0.8582], ["O", 0.8193, 0.9163, 0.9121], ["Si", 0.7338, 0.4899, 0.9437], ["O", 0.9447, 0.9448, 0.967], ["Si", 0.0419, 0.1214, 0.7232], ["O", 0.7528, 0.0299, 0.6514], ["N", 0.5636, 0.146, 0.6647], ["O", 0.6674, 0.0687, 0.893], ["O", 0.9091, 0.9961, 0.7048], ["N", 0.317, 0.6565, 0.6114], ["O", 0.1813, 0.3446, 0.6077], ["Ge", 0.7497, 0.6662, 0.7635], ["O", 0.8921, 0.3089, 0.6583], ["O", 0.6807, 0.9707, 0.7586], ["O", 0.9395, 0.0388, 0.8067], ["O", 0.1325, 0.2722, 0.7063], ["O", 0.122, 0.9464, 0.6509], ["Ge", 0.8946, 0.3087, 0.8224], ["O", 0.496, 0.5366, 0.965], ["Ge", 0.5833, 0.0007, 0.6426], ["Si", 0.9014, 0.178, 0.6415], ["O", 0.0195, 0.0149, 0.6082], ["O", 0.282, 0.1366, 0.835], ["O", 0.863, 0.5073, 0.9233], ["O", 0.1964, 0.8209, 0.7468], ["O", 0.4314, 0.4553, 0.7001], ["Ge", 0.824, 0.0554, 0.8914], ["O", 0.652, 0.8614, 0.8107], ["O", 0.6376, 0.3104, 0.6113], ["O", 0.8459, 0.8376, 0.6546], ["O", 0.9442, 0.526, 0.7558], ["N", 0.6139, 0.3301, 0.8719], ["Ge", 0.4969, 0.2649, 0.6374], ["O", 0.0072, 0.5057, 0.969], ["O", 0.3521, 0.9385, 0.9226], ["O", 0.2332, 0.2242, 0.786], ["O", 0.1481, 0.8056, 0.966], ["O", 0.8596, 0.2874, 0.8586], ["O", 0.6396, 0.8188, 0.9666], ["Ge", 0.5824, 0.5454, 0.6786], ["Si", 0.7919, 0.0047, 0.8231], ["Ge", 0.282, 0.83, 0.7793], ["O", 0.95, 0.2228, 0.908], ["Ge", 0.0113, 0.2037, 0.9412], ["O", 0.5063, 0.0116, 0.9662], ["Si", 0.138, 0.844, 0.6726], ["Ge", 0.1624, 0.672, 0.6245], ["O", 0.0074, 0.7878, 0.6953], ["Ge", 0.7541, 0.2668, 0.6824], ["Ge", 0.1598, 0.107, 0.6343]]}, "definitions": "The barrier for holes is the channel's valence edge less the insulator's, and that for electrons is the insulator's conduction edge less the channel's. By our own rule, the glass's valence edge passes over one filled level for every 20 anions, which in oxides usually puts it 0.2 to 0.7 eV under the highest, and with nitrogen can put it further. Its conduction edge passes over up to as many empty levels that are spread over fewer than ten atoms.", "run_times": ["r²SCAN and HSE06 on the channel's crystal (8 atoms): 8 s on 16 vCPUs (Intel Xeon).", "melt, quench and vibrations of the glass with PET-MAD, 6 runs (116 atoms): 2,168 to 2,558 s each on 4 vCPUs (AMD EPYC).", "r²SCAN relaxation of the glass in the DFT code, 5 runs (116 atoms): 265 to 1,025 s each on 16 vCPUs (Intel Xeon).", "levels of the glass in the DFT code, once with HSE06 and twice with dielectric-dependent PBE0, 5 runs (116 atoms): 585 to 1,162 s each on 16 vCPUs (Intel Xeon).", "r²SCAN relaxation of the glass in the DFT code, with no result: 344 s on 16 vCPUs (Intel Xeon).", "melt and quench of the insulator on the channel with PET-MAD, 10 runs (287 atoms): 1,074 to 1,807 s each on 16 vCPUs (AMD EPYC, Intel Xeon).", "r²SCAN relaxation of the stack in the DFT code, 10 runs (383 atoms): 237 to 685 s each on 16 vCPUs (Intel Xeon)."]}